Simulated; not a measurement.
{"formula": "Na6(PO4)2·H2O", "space_group": "C2/c", "property": "electric field gradients and quadrupole couplings", "method": {"name": "r²SCAN", "program": "dft", "known_error": "In our tests on 74 crystals, 83 quadrupole couplings of various elements lay typically 10% from the measured ones, and within 25% four times in five, though small ones can be far off."}, "notes": ["The gradients are for atoms at rest. Vzz is the tensor's principal value of largest size. A coupling is the size of eQVzz/h, for the isotope's tabulated quadrupole moment Q (Stone, IAEA, INDC(NDS)-0833, 2021). A site's number counts its element's sites in the structure's order.", "Our tests had no ²H. Where water or a CH₃, NH₃ or NH₄ group turns, a measured coupling is an average, and can be far smaller.", "The remaining notes are on the crystal's structure and ground state.", "The gap in r²SCAN is typically 20 to 30% too narrow, by our tests."], "caution": "Some of these results are doubtful; see the notes after them.", "structure": {"cell": {"a": 9.546, "b": 5.397, "c": 16.839, "beta": 102.96}, "sites": [["Na", "8f", -0.0008, 0.0951, 0.0984], ["Na", "8f", 0.1485, 0.3311, 0.7845], ["Na", "8f", 0.1839, 0.4731, 0.9519], ["H", "8f", 0.0834, 0.1522, 0.2718], ["P", "8f", 0.1576, 0.3868, 0.6131], ["O", "4e", 0, 0.0434, 0.25], ["O", "8f", 0.0314, 0.4774, 0.6488], ["O", "8f", 0.1014, 0.2332, 0.5349], ["O", "8f", 0.245, 0.3883, 0.0936], ["O", "8f", 0.2427, 0.2825, 0.3241]], "relaxed_in": "r²SCAN", "starting_structure": "a measured one from the Crystallography Open Database"}, "values": {"sites": {"Na1": {"Vzz_1e21_V_per_m2": -0.97, "asymmetry": 0.95, "Vzz_axis": "at 60° to its shortest bond (to O)", "isotope": "23Na", "quadrupole_coupling_size_MHz": 2.45, "highest_NQR_line_MHz": 1.4}, "Na2": {"Vzz_1e21_V_per_m2": 0.74, "asymmetry": 0.85, "Vzz_axis": "at 66° to its shortest bond (to O)", "isotope": "23Na", "quadrupole_coupling_size_MHz": 1.85, "highest_NQR_line_MHz": 1.03}, "Na3": {"Vzz_1e21_V_per_m2": 1.01, "asymmetry": 0.75, "Vzz_axis": "at 76° to its shortest bond (to O)", "isotope": "23Na", "quadrupole_coupling_size_MHz": 2.55, "highest_NQR_line_MHz": 1.39}, "H": {"Vzz_1e21_V_per_m2": 2.99, "asymmetry": 0.11, "isotope": "2H", "quadrupole_coupling_size_MHz": 0.206, "highest_NQR_line_MHz": 0.16}, "P": {"Vzz_1e21_V_per_m2": -0.63, "asymmetry": 0.57}, "O1": {"Vzz_1e21_V_per_m2": -12.0, "asymmetry": 0.91, "isotope": "17O", "quadrupole_coupling_size_MHz": 7.46, "highest_NQR_line_MHz": 2.0}, "O2": {"Vzz_1e21_V_per_m2": 7.92, "asymmetry": 0.07, "isotope": "17O", "quadrupole_coupling_size_MHz": 4.9, "highest_NQR_line_MHz": 1.47}, "O3": {"Vzz_1e21_V_per_m2": 8.19, "asymmetry": 0.05, "isotope": "17O", "quadrupole_coupling_size_MHz": 5.07, "highest_NQR_line_MHz": 1.52}, "O4": {"Vzz_1e21_V_per_m2": 8.03, "asymmetry": 0.06, "isotope": "17O", "quadrupole_coupling_size_MHz": 4.97, "highest_NQR_line_MHz": 1.49}, "O5": {"Vzz_1e21_V_per_m2": 7.95, "asymmetry": 0.13, "isotope": "17O", "quadrupole_coupling_size_MHz": 4.92, "highest_NQR_line_MHz": 1.47}}}, "ground_state": {"method": "r²SCAN", "program": "dft", "energy_above_hull_meV_per_atom": 0, "magnetic_order": "none"}, "notes_on_the_results": {"notes": ["Where the asymmetry is near 1, Vzz's sign and axis say little."]}, "run_times": {"this_property": ["r²SCAN single point with electric field gradients (38 atoms, 98 k-points): 14 s on 16 vCPUs (AMD EPYC)."]}}